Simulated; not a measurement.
{"formula": "Ti2FeAl2", "space_group": "I4_1/amd", "property": "magnetocrystalline anisotropy and orbital moments", "method": {"name": "r²SCAN with spin–orbit coupling, in the projected form, by second variation, summed by tetrahedra, without the spins' canting", "program": "dft", "known_error": "On 20 ferromagnetic metals in our tests, given their measured structures and orders, it had the measured easy direction for 16 and the anisotropy constant within a factor of two for 10, but another order can reverse its sign. r²SCAN has no unique form for spins that can tilt. On 60 random magnets with small cells, in the DFT code but with smearing, older PAW data and coarser k-meshes, the spin–orbit part in its multicollinear form, which we trust less, differed from the projected form's by a median of 21%, and had the other sign for 6."}, "notes": ["The anisotropy is for 0 K, and includes the dipolar energy. We haven't tested the orbital moments against measurements.", "The remaining notes are on the crystal's structure and ground state.", "r²SCAN puts the magnetic metals Cr, Fe and Co too low in energy beside many of their compounds, so one that has been made can seem unstable, most of all where that element is among its competing phases."], "caution": "The crystal's structure or ground state is in some doubt; see the notes after the results.", "values": {"anisotropy_constant_MJ_per_m3": -0.011, "anisotropy_energy_meV_per_magnetic_atom": -0.0052, "easy_plane_at_right_angles_to": "c", "direction_is_clear_of_the_k_point_error": true, "orbital_moments_μB": {"spins along c": {"Ti": -0.005, "Fe": 0.016}, "spins along a": {"Ti": -0.005, "Fe": 0.015}}}, "structure": {"origin_choice": 2, "cell": {"a": 4.108, "c": 18.556}, "sites": [["Ti", "8e", 0, 0.25, 0.0543], ["Fe", "4a", 0, 0.75, 0.125], ["Al", "8e", 0, 0.25, 0.1992]], "relaxed_in": "r²SCAN", "starting_structure": "a calculated one from the Alexandria database"}, "ground_state": {"method": "r²SCAN", "program": "dft", "energy_above_hull_meV_per_atom": 121, "magnetic_order": "ferrimagnetic", "kind_of_order_is_decided_in_this_method": false}, "notes_on_the_results": {"notes": ["Spin–orbit coupling is added to the collinear state by second variation. In r²SCAN the spin moments within atomic spheres are Ti −0.21, Fe 0.66 μB.", "The spins lie in the plane at right angles to c. Along c they cost 0.0052 meV per magnetic atom more, so K = −0.0107 MJ/m³, to within about 0.0020 from the k-points and how they are summed.", "In meV per magnetic atom, the energy along a less that along c is made of −0.0039 from spin–orbit coupling in second variation with smearing, −0.0007 from removing the smearing and −0.0006 from the dipolar fields between the atoms (without a sample's shape). Half the change in each element's spin–orbit energy is Ti +0.0002, Fe −0.0040, Al +0.0000. That splits what two elements cause together equally between them, and would add up to the first part if second order were exact.", "Orbital moments are means over a site's atoms, projected on orthogonalised (Löwdin) atomic orbitals, in second variation, and positive where parallel to the atom's spin.", "The dipolar part is summed over the spin density of the run without spin–orbit coupling. It leaves out each atom's field on itself, taking an atom to be all the points that lie nearest to it. With touching spheres as the atoms, it would be −0.0003 meV per magnetic atom, in place of −0.0006.", "In its projected form, r²SCAN sees the spin density only along the direction that is being tested, so a tilt of the spins away from that direction has no exchange field. Symmetry lets the spins cant when they lie along some of these directions. The projected form leaves out the energy of that canting, which can exceed the whole anisotropy, and reverse its sign.", "The moments in this calculation differ from the ground state's by up to 0.12 μB, so it may be in another electronic state, with another anisotropy.", "The finest k-mesh has 1,944 points. The directions' energies are summed on it by tetrahedra, which have no smearing but converge more slowly with the k-mesh. The density, the spin and orbital moments and the elements' shares have a Gaussian smearing of 0.1 eV. The PAW data and the cutoff, of 561 eV, are the defaults of the DFT code.", "The remaining notes are on the crystal's structure and ground state.", "The magnetic order is undecided, since the lowest states are too close to rank with confidence. DFT often gives a metal weak moments that the real one lacks, so this one's may not be real."]}, "run_times": {"this_property": ["r²SCAN single point (10 atoms, 243 k-points, spin-polarised): 38 s on 4 vCPUs (Intel Xeon).", "NumPy and SciPy, dipolar sum over the spin density: 10 s on 4 vCPUs (Intel Xeon).", "r²SCAN single point with force-theorem magnetic anisotropy, continued from the converged state (10 atoms, 243 k-points, 1,944-point k-mesh for the non-self-consistent bands, spin-polarised): 4.0 min on 4 vCPUs (Intel Xeon).", "Together these used 19 vCPU-minutes."]}}